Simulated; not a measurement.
{"property": "binding of a point defect to a dislocation", "host": "Si", "host_structure": "diamond-cubic", "dislocation": "90° Shockley partial", "burgers_vector": "1/6⟨112⟩, 2.22 Å long", "line": "⟨110⟩", "glide_plane": "{111}", "form": "glide set, with the double-period reconstruction", "defect": "V in place of Si", "series": ["Substitutes for Si, and its vacancy, at the 90° Shockley partial (double period) in Si, by defect", "V in place of Si at the dislocations of Si, by dislocation", "Substitutional V at the 90° Shockley partial (double period) in diamond-cubic elements, by host"], "definition": "The defect's energy in the perfect crystal less that at its best place found at the core, each over the same cell without it, so that a positive value means attraction. The defect is defined by the atoms added and removed, and may take any shape. The main value has the Fermi level at the middle of each method's own gap, and on each side the charge that HSE06 makes stable there, among those found. The cores' own bands keep their filling.", "cell": "A periodic cell of 576 atoms, 15.4 Å long along the line, has two straight dislocations of opposite sign, joined by a ribbon of intrinsic stacking fault. Each lies 19 Å from the nearest other, and the cell was strained to cancel its mean stress, except along the line. One dislocation takes the defect.", "method": "Plane-wave PAW DFT in our DFT code, at 0 K, with no vibrations or spin–orbit coupling. Every run has a cutoff of 330 eV (the middle of its fade, and below the program's default for many elements) and Gaussian smearing of 0.01 eV. r²SCAN relaxed the structures, at its own lattice. The values in HSE06 and a dielectric-dependent r²SCAN hybrid (8.5% exact exchange, which is 1/ε∞ in r²SCAN) are single points on those. Each supercell's energy follows our DFT code's search for lower electronic states, magnetic ones included. The reference is a perfect supercell of 576 atoms with the same length along the line. Forces are under 0.02 eV/Å, at the k-point (¼, ¼, ¼). Charged cells have Kumagai and Oba's correction, with r²SCAN's static permittivity (a mean of 11.7), and the two cells are aligned by the potential at the atoms farthest from the cores. A charge counts only where our own test finds its carriers bound to the defect, and not spread through the cell or along a core. A carrier that only a hybrid's own relaxation would trap is missed.", "search": "At the core the learned potential PET-OMat made 79 relaxations, from unlike sites and from random leaps. At each charge of the main search another learned potential relaxed 59 starts. DFT relaxed 17 structures: the lowest of those and some sites picked for their strain or bonding, and at other charges its own lowest and some with a bond opened. The perfect crystal was searched likewise, with 9 in DFT.", "known_errors": "This kind of calculation missed its small check against measurements. In Si, r²SCAN binds neutral O 44% and neutral B 90% more strongly than measured, and neutral Au 53% more weakly, though measurements average over sites. A weaker check of sites, mostly against images of nitride alloys, passed with 9 of 10: in eight cases in GaN, AlN and diamond (four from one experiment) r²SCAN puts the solute on the observed side of the core, as its size alone would, and in GaN it picks the dislocation that gathers more Al, but not the one that gathers more Mg. Binding energies in other hosts, and the charge levels, are unchecked. In 15 repeats, a cell with 1.8 times the atoms changed r²SCAN's binding by 0.025 eV (3%) on average, and by up to 0.08 eV (20%) for a charged dopant in GaAs. In 5, a longer line changed it by 0.016 eV (1%) on average. In 29 random cases, two searches from different seeds, one twice as wide and neither with exchanges of atoms, gave main values within 0.05 eV in 25. For a vacancy and an interstitial in SiC they differed by 0.6 and 0.7 eV (19 and 66%). In 6 cases the energy at some charge differed by over 0.1 eV, so the other charges and the levels are less sure. On 67 bindings in 14 semiconductors, r²SCAN in VASP differed by 0.024 eV (2%) on average, and at most by 0.18 eV (43%), for Cu in InP. That leaves out five in which VASP ended in another spin state, and those in which it gave no value. In 58 tests of r²SCAN, PBEsol and RPBE on small cells, these settings gave forces within 0.5% of those at 600 eV with the default cores.", "charge": {"at_the_core": -1, "in_the_perfect_crystal": -1}, "binding_energy_eV": {"r²SCAN": 0.93, "HSE06": 0.99, "dielectric-dependent r²SCAN hybrid": 0.91}, "agreement": "All find attraction. They span 0.08 eV, or 8% of their mean size.", "by_charge": {"+1": {"r²SCAN at the core": "7 Si at 2.33–2.86 Å, 0.0 μB, but not stable while the clean core is neutral, so the core itself may hold these carriers", "r²SCAN in the perfect crystal": "4 Si at 2.37–2.66 Å, 0.0 μB, and metastable, as freeing carriers to a band gains 0.45 eV"}, "0": {"r²SCAN at the core": "5 Si at 2.32–2.73 Å, 1.0 μB", "r²SCAN in the perfect crystal": "4 Si at 2.44 Å, 1.0 μB", "binding_eV": {"r²SCAN": 1.04, "HSE06": 1.06}}, "−1": {"r²SCAN at the core": "5 Si at 2.32–2.70 Å, 2.0 μB", "r²SCAN in the perfect crystal": "4 Si at 2.43 Å, 2.0 μB", "binding_eV": {"r²SCAN": 0.93, "HSE06": 0.99}}}, "charge_levels": {"about": "Transitions between the charges that count, in eV above the perfect crystal's valence edge, so with no shallow, hydrogen-like ones. HSE06 has only the charges that r²SCAN makes stable in or near its gap, at the core or in the crystal. The core's are given only within the window in which the clean core stays neutral, as judged by the clean array's bands and by opening a bond to trap two carriers.", "r²SCAN": {"crystal's_gap": 0.77, "in_the_perfect_crystal": {"0/−1": 0.1}, "window": [0.07, 0.59], "at_the_core": {"0/−1": 0.21}, "binding_eV_with_the_Fermi_level_at_the_window's_ends": [1.04, 0.93]}, "HSE06": {"crystal's_gap": 1.15, "in_the_perfect_crystal": {"0/−1": 0.23}, "window": [0.09, 0.97], "at_the_core": {"0/−1": 0.3}, "binding_eV_with_the_Fermi_level_at_the_window's_ends": [1.06, 0.99]}}, "by_place": {"about": "r²SCAN's binding at each unlike place that it relaxed, with the charge 0 there and in the perfect crystal. It leaves out 1 where the defect didn't hold that charge or the other dislocation changed, which may be lower.", "columns": ["x from the core's middle (Å)", "y", "the clean site's volume (% over the crystal's)", "nearest atoms", "binding (eV)"], "rows": [[0.0, 0.3, 2.3, "5 Si at 2.32–2.73 Å", 1.04], [0.1, 0.3, 2.2, "5 Si at 2.33–2.69 Å", 1.03], [-1.3, -0.8, 0.8, "7 Si at 2.36–2.82 Å", 0.93], [1.2, -0.4, 0.0, "6 Si at 2.38–2.79 Å", 0.87], [1.3, 1.0, 2.3, "5 Si at 2.39–2.81 Å", 0.66], [0.0, 2.7, 6.6, "4 Si at 2.44–2.50 Å", 0.62], [-2.1, -3.1, -5.9, "6 Si at 2.33–2.89 Å", 0.07]]}, "structures_in_r²SCAN": {"about": "Of the main states. Atoms are given in Å from the guest, with z along the line, and at the core y normal to {111}. The crystal's nearest neighbours are 2.36 Å apart. A Löwdin charge depends on its basis, and suits only a comparison of the two places.", "clean_core": {"period_ang": 7.7, "in_7.70_ang_of_line": {"rings_of_3_4_5_or_7_atoms": {"5": 4, "7": 8}, "atoms_without_their_four_usual_neighbours": {}}, "shortest_and_longest_bonds_ang": {"Si–Si": [2.31, 2.46]}, "least_and_greatest_bond_angle_deg": [94, 134]}, "at_the_core": {"ang_from_the_core's_middle": 0.2, "side": "level with its middle", "clean_site's_Voronoi_volume_percent_over_the_crystal's": 2.3, "clean_site's_neighbours": {"Si": 4}, "electron's_potential_energy_at_the_clean_site_over_the_far_atoms'_eV": -0.11, "nearest_atoms": "5 Si at 2.32–2.70 Å", "ang_off_its_site": 0.91, "host_atoms_that_moved_over_0.3_bonds": 0, "Lowdin_charge_e": 0.64, "moment_added_to_the_cell_muB": 2.0, "guest's_Hirshfeld_moment_muB": 1.77, "charge_correction_eV": 0.06, "atoms": ["V 0.00 0.00 0.00", "Si 0.02 -0.63 -2.23", "Si 0.91 -0.48 2.16", "Si 0.05 2.47 -0.58", "Si -2.48 -0.53 -0.72", "Si 2.57 -0.53 -0.66", "Si 0.16 -2.70 1.32", "Si -0.62 0.33 3.69", "Si -1.11 3.40 1.30", "Si -3.68 0.33 1.18", "Si 0.15 -2.95 -2.53", "Si 1.16 -3.71 -0.57", "Si 3.96 0.29 1.11", "Si 2.29 3.39 -0.63", "Si -3.05 -2.82 -0.63", "Si -0.07 2.63 3.30"]}, "in_the_perfect_crystal": {"nearest_atoms": "4 Si at 2.43 Å", "ang_off_its_site": 0.0, "host_atoms_that_moved_over_0.3_bonds": 0, "Lowdin_charge_e": 0.72, "moment_added_to_the_cell_muB": 2.0, "guest's_Hirshfeld_moment_muB": 1.9, "charge_correction_eV": 0.06, "atoms": ["V 0.00 0.00 0.00", "Si 1.15 -0.81 1.98", "Si 1.15 -0.81 -1.98", "Si -2.30 -0.81 0.00", "Si 0.00 2.43 0.00", "Si 0.01 -0.01 3.86", "Si 0.01 -0.01 -3.86", "Si -3.36 -0.01 1.93", "Si -3.35 -0.01 -1.93", "Si -1.11 3.17 1.93", "Si -1.11 3.17 -1.93", "Si 2.23 3.16 0.00", "Si -2.24 -3.15 0.00", "Si 3.35 -0.01 1.94", "Si 3.35 -0.01 -1.94", "Si 1.12 -3.16 1.94", "Si 1.12 -3.16 -1.94"]}}, "run_times": ["r²SCAN relaxation of the host alone in the dipole's cell, with a search for lower electronic states, in our DFT code (576 atoms): 339 s on 32 vCPUs (AMD EPYC).", "a search of a defect's sites and shapes, with the learned potential PET-OMat, 2 runs (576 atoms): 163 to 188 s each on 16 vCPUs (AMD EPYC).", "r²SCAN relaxation of the defect in the dipole's cell, with a search for lower electronic states, in our DFT code, 17 runs (576 atoms): 52 to 112 s each on one H100.", "relaxations with a learned potential, and not DFT, 6 runs (576 atoms): 4 to 11 s each on one shared H100.", "HSE06 single point of the defect in the dipole's cell, with a search for lower electronic states, in our DFT code, 3 runs (576 atoms): 96 to 228 s each on one H100.", "HSE06 single point of the host alone in the dipole's cell, with a search for lower electronic states, in our DFT code (576 atoms): 44 s on one H200.", "r²SCAN relaxation of carriers that the clean core traps, in the dipole's cell, with a search for lower electronic states, in our DFT code, 2 runs (576 atoms): 328 to 339 s each on 32 vCPUs (AMD EPYC).", "dielectric-dependent r²SCAN hybrid single point of the defect in the dipole's cell, with a search for lower electronic states, in our DFT code (576 atoms): 125 s on one H100.", "dielectric-dependent r²SCAN hybrid single point of the host alone in the dipole's cell, with a search for lower electronic states, in our DFT code (576 atoms): 54 s on one H200.", "r²SCAN relaxation of the host alone in the perfect supercell, with a search for lower electronic states, in our DFT code (576 atoms): 321 s on 32 vCPUs (AMD EPYC).", "r²SCAN relaxation of the defect in the perfect supercell, with a search for lower electronic states, in our DFT code, 9 runs (576 atoms): 48 to 272 s each on one H100.", "HSE06 single point of the defect in the perfect supercell, with a search for lower electronic states, in our DFT code, 2 runs (576 atoms): 68 to 451 s each on one H100.", "HSE06 single point of the host alone in the perfect supercell, with a search for lower electronic states, in our DFT code (576 atoms): 47 s on one H100.", "dielectric-dependent r²SCAN hybrid single point of the defect in the perfect supercell, with a search for lower electronic states, in our DFT code (576 atoms): 76 s on one H100.", "dielectric-dependent r²SCAN hybrid single point of the host alone in the perfect supercell, with a search for lower electronic states, in our DFT code (576 atoms): 56 s on one H200."]}